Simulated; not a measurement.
{"formula": "NaInO2", "space_group": "R-3m", "property": "the gap, split-off energies, and Rashba and valley splittings of an insulator", "method": {"name": "a study of the band edges with spin–orbit coupling, starting from the crystal as relaxed in r²SCAN", "program": "dft", "settings": {"functional": "r2SCAN"}, "run_in": "r²SCAN with spin–orbit coupling", "as_run": ["The DFT code calculated the crystal again in r²SCAN with spin–orbit coupling, self-consistently and with no atom moved."], "in_general": "The DFT code finds the band edges self-consistently with spin–orbit coupling, on the ground state's structure. A Rashba or other linear coefficient is half the slope at which the spins' branches part, from where time reversal joins them. In r²SCAN, split-off energies lie typically 5% under the measurements in Carrier and Wei (arXiv:cond-mat/0403409). One giant Rashba splitting matches Sakano's photoemission (arXiv:1205.3005). The gaps are too narrow. The DFT code gives the levels and spins. Our own scripts take their differences and slopes, and take the crystal field out of a split-off energy by Hopfield's model."}, "notes": ["The DFT code calculated the crystal again in r²SCAN with spin–orbit coupling, self-consistently and with no atom moved.", "The crystal has an inversion, which with time reversal keeps every level twofold, so no band's spins are split."], "values": {"band_gap_with_spin–orbit_coupling_in_r²SCAN_in_eV": 2.69, "split-off_energy_of_the_valence_edge_in_r²SCAN_in_eV": null, "spin_splitting_at_the_valence_edge_in_r²SCAN_in_meV": 0, "linear_coefficient_of_the_valence_edge's_spin_splitting_in_r²SCAN_in_eV_Å": 0, "share_of_Rashba's_pattern_in_the_valence_edge's_spins_in_r²SCAN_in_%": 0, "share_of_the_valence_edge's_spins_on_one_axis_in_r²SCAN_in_%": null, "overall_share_of_the_valence_edge's_spins_on_one_axis_in_r²SCAN_in_%": null, "split-off_energy_of_the_conduction_edge_in_r²SCAN_in_eV": null, "spin_splitting_at_the_conduction_edge_in_r²SCAN_in_meV": 0, "linear_coefficient_of_the_conduction_edge's_spin_splitting_in_r²SCAN_in_eV_Å": 0, "share_of_Rashba's_pattern_in_the_conduction_edge's_spins_in_r²SCAN_in_%": 0, "share_of_the_conduction_edge's_spins_on_one_axis_in_r²SCAN_in_%": null, "overall_share_of_the_conduction_edge's_spins_on_one_axis_in_r²SCAN_in_%": null, "valley_splitting_of_the_valence_edge_in_r²SCAN_in_meV": 0}, "structure": {"cell": {"a": 3.241, "c": 16.317}, "sites": [["Na", "3a", 0, 0, 0], ["In", "3b", 0, 0, 0.5], ["O", "6c", 0, 0, 0.2381]], "relaxed_in": "r²SCAN", "starting_structure": "a calculated one from the Materials Project"}, "notes_on_the_results": {"notes": ["Band gap with the coupling: 2.69 eV, indirect, from the zone-boundary point k = (0, 0, 1.5) to Γ, against 2.69 eV without it. At the conduction edge's k-point the direct gap is only 77 meV wider. Here k is in the reciprocal axes of the conventional cell.", "Without the coupling, neither edge is a threefold level that lies clear of the other bands, so no split-off energy is given."]}, "run_times": {"this_calculation": ["r²SCAN+SOC single point with band energies (4 atoms, 196 k-points, with a search for the band edges over many further k-points): 8 s on 4 vCPUs (AMD EPYC)."]}}